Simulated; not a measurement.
{"formula": "Mn3CoNi12", "space_group": "P4/mmm", "property": "magnetocrystalline anisotropy and orbital moments", "method": {"name": "r²SCAN with spin–orbit coupling, in the projected form, by second variation, summed by tetrahedra", "program": "dft", "known_error": "On 20 ferromagnetic metals in our tests, given their measured structures and orders, it had the measured easy direction for 16 and the anisotropy constant within a factor of two for 10, but another order can reverse its sign. r²SCAN has no unique form for spins that can tilt. On 60 random magnets with small cells, in the DFT code but with smearing, older PAW data and coarser k-meshes, the spin–orbit part in its multicollinear form, which we trust less, differed from the projected form's by a median of 21%, and had the other sign for 6. In the projected form, second variation came within 10% of self-consistent runs for 56 of the 58 of those that had both."}, "notes": ["The anisotropy field is 2K/M, the magnetic hardness is √(K/μ₀M²), and the bound on the energy product is for a coercivity as large as that field.", "The anisotropy is for 0 K, and includes the dipolar energy. We haven't tested the orbital moments against measurements.", "An element's sites are numbered as they come in the structure.", "The remaining notes are on the crystal's structure and ground state.", "r²SCAN puts the magnetic metals Cr, Fe and Co too low in energy beside many of their compounds, so one that has been made can seem unstable, most of all where that element is among its competing phases.", "r²SCAN can give a metal moments that are too large, or that the real one lacks, and can choose the wrong order."], "values": {"anisotropy_constant_MJ_per_m3": 0.26, "anisotropy_energy_meV_per_magnetic_atom": 0.018, "easy_axis": "c", "direction_is_clear_of_the_k_point_error": true, "anisotropy_field_T": 0.46, "magnetic_hardness_parameter": 0.4, "bound_on_the_energy_product_kJ_per_m3": 344, "spin_magnetisation_T": 1.4, "orbital_moments_μB": {"spins along c": {"Mn1": 0.012, "Mn2": 0.013, "Co": 0.078, "Ni1": 0.036, "Ni2": 0.055, "Ni3": 0.039, "Ni4": 0.038, "Ni5": 0.046}, "spins along a": {"Mn1": 0.012, "Mn2": 0.014, "Co": 0.08, "Ni1": 0.039, "Ni2": 0.048, "Ni3": 0.038, "Ni4": 0.037, "Ni5": 0.045}}}, "structure": {"cell": {"a": 3.534, "c": 14.146}, "sites": [["Mn", "1a", 0, 0, 0], ["Mn", "2g", 0, 0, 0.2509], ["Co", "1b", 0, 0, 0.5], ["Ni", "1c", 0.5, 0.5, 0], ["Ni", "1d", 0.5, 0.5, 0.5], ["Ni", "2h", 0.5, 0.5, 0.2531], ["Ni", "4i", 0, 0.5, 0.126], ["Ni", "4i", 0, 0.5, 0.3797]], "relaxed_in": "r²SCAN", "starting_structure": "a calculated one from the Alexandria database"}, "ground_state": {"method": "r²SCAN", "program": "dft", "energy_above_hull_meV_per_atom": 2, "magnetic_order": "ferromagnetic"}, "notes_on_the_results": {"notes": ["Spin–orbit coupling is added to the collinear state by second variation. In r²SCAN the spin moments within atomic spheres are Mn1 3.54, Mn2 3.57, Co 2.16, Ni1 0.77, Ni2 0.78, Ni3 0.77, Ni4 0.76, Ni5 0.80 μB. The magnetic atoms are taken to be those of Mn1, Mn2, Co, Ni1, Ni2, Ni3, Ni4 and Ni5.", "The easy axis is c. Spins at right angles to it, along a, cost 0.0176 meV per magnetic atom more, so K = 0.255 MJ/m³, to within about 0.033 from the k-points and how they are summed.", "In meV per magnetic atom, the energy along a less that along c is made of +0.0138 from spin–orbit coupling in second variation with smearing, +0.0045 from removing the smearing and −0.0007 from the dipolar fields between the atoms (without a sample's shape). Half the change in each element's spin–orbit energy is Mn −0.0001, Co +0.0033, Ni +0.0106. That splits what two elements cause together equally between them, and would add up to the first part if second order were exact.", "Orbital moments are means over a site's atoms, projected on orthogonalised (Löwdin) atomic orbitals, in second variation, and positive where parallel to the atom's spin.", "The dipolar part is summed over the spin density of the run without spin–orbit coupling. It leaves out each atom's field on itself, taking an atom to be all the points that lie nearest to it.", "In its projected form, r²SCAN sees the spin density only along the direction that is being tested, so a tilt of the spins away from that direction has no exchange field.", "The finest k-mesh has 2,904 points. The directions' energies are summed on it by tetrahedra, which have no smearing but converge more slowly with the k-mesh. The density, the spin and orbital moments and the elements' shares have a Gaussian smearing of 0.1 eV. The PAW data and the cutoff, of 561 eV, are the defaults of the DFT code."]}, "run_times": {"this_property": ["r²SCAN single point (16 atoms, 363 k-points, spin-polarised): 29 s on 8 vCPUs (Intel Xeon).", "NumPy and SciPy, dipolar sum over the spin density: 5 s on 8 vCPUs (Intel Xeon).", "r²SCAN single point with force-theorem magnetic anisotropy, continued from the converged state (16 atoms, 363 k-points, 2,904-point k-mesh for the non-self-consistent bands, spin-polarised): 6.5 min on 8 vCPUs (Intel Xeon).", "Together these used 56 vCPU-minutes."]}}